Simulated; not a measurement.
{"material": "Cd(0001) on Ga-ended Ti₂GaC(0001) (211 MAX structure)", "family": "metal films on conducting carbides and nitrides", "design": {"metal": "Cd(0001)", "substrate": "Ti2GaC(0001):Ga"}, "interface": "Cd(0001) on Ga-ended Ti₂GaC(0001) (211 MAX structure)", "metal_structure": "hcp", "model": "A clean film on a clean face, at 0 K. It is strained to a common cell with at least six of its atoms to a layer, and never to a smaller one or a multiple of that, even where the two lattices match, so it usually meets the face at many different sites. The work of adhesion is the work to part them, or twice the metal's surface energy if that is less. The contact angle follows from it by the Young–Dupré equation.", "method": "r²SCAN+rVV10 with PAW at 450 eV, in the DFT code. The learned potential PET-MAD searched for the face's reconstruction and the film's placing, and DFT relaxed the lowest that it found, with the ceramic's lower half held and the film's outer layers rigid. There is no dipole correction. Each material's crystal and surface energy, and an insulator's band edges, were calculated once beforehand, and aren't among this design's timed runs.", "check_against_measurements": {"summary": "The work of adhesion was compared with published wetting, mostly read at second hand (Samsonov 1980, Xiao 1996, Nicholas 1998, Frage 2002, and others). Nearly all is of liquid drops, whose works were divided by 0.78, the median ratio of the liquids' measured tensions to the calculated surface energies. Only six pairs on these crystals were scored, too few for a verdict. Changes between Ag, Cu, Co and Ni on TiN were 0.89 J/m² off, against 1.68 for predicting none. The one change of substrate was 2.7 J/m² off, against a single doubtful angle for Co on ZrN, so the least change is supported only for a change of metal. On TiN and TiC, Ag, Cu, Co and Sn came out 0.5 to 1.2 J/m² too high. Pairs that reacted in the laboratory or were disputed were left out, though some are allowed here, such as Co on TiC. The angle was not scored, and the height is unchecked. Those six are all on the rock salt structure. Two that were found later, Cu on Mo₂C and Ag on Ti₂SnC, were missed by 0.1 and 0.2 J/m². The second was calculated to wet fully, so its value is just twice silver's surface energy. The other structures are unchecked, as are films of Sb, Bi and compounds.", "properties": {"work of adhesion": {"bar": "missed, with an error in a change of 1.30 J/m² where at most 0.45 was allowed, on 4 independent changes where 8 were needed", "least_change_taken_as_resolved": "1.5 J/m²"}}}, "known_limit": "The work to part is the strained film's, while the metal's surface energy is the unstrained one. The contact angle, the cap on the work of adhesion and any interface energy therefore mix the two, and may be biased where the strain changes the film's area by over 5%, as it does in this cell. The size of that bias wasn't calculated.", "warnings": ["This face's ending names its highest atoms, or an ionic crystal's highest cation, which needn't make up its whole outer plane."], "work_of_adhesion_J_per_m2": 0.92, "work_to_part_J_per_m2": 1.54, "work_to_part_before_sides_relax_J_per_m2": 1.6, "work_to_part_by_PET_MAD_J_per_m2": 1.17, "given_back_as_sides_relax_J_per_m2": {"film": 0.05, "ceramic": 0.01}, "contact_angle_degrees": 0, "metal_surface_energy_J_per_m2": 0.46, "ceramic_surface_energy_mean_of_both_faces_J_per_m2": 2.48, "first_layer_above_highest_ceramic_atom_angstrom": 2.44, "first_layer_to_nearest_ceramic_atom": {"Cd–Ti": {"least_angstrom": 4.51, "mean_angstrom": 4.75, "film_atoms": 7, "film_atoms_near_the_least": 3, "near_means_within_angstrom": 0.35}, "Cd–C": {"least_angstrom": 5.71, "mean_angstrom": 5.86, "film_atoms": 7, "film_atoms_near_the_least": 7, "near_means_within_angstrom": 0.35}, "Cd–Ga": {"least_angstrom": 2.67, "mean_angstrom": 2.76, "film_atoms": 7, "film_atoms_near_the_least": 7, "near_means_within_angstrom": 0.35}}, "in_the_top_angstrom_of_a_cell_of_the_bare_face": "1 Ga", "area_angstrom2": 56.8, "film_principal_strains": [0.0311, 0.0311], "angle_as_laid_between_film_shortest_in_plane_bond_and_face_shortest_repeat_degrees": 21.8, "k_mesh": [4, 4, 1], "crystals": ["Ti₂GaC is indexed in P63/mmc, with a = 3.061 Å, c = 13.313 Å, as DFT relaxed it. It started from the Materials Project's entry mp-12537, which PET-MAD relaxed first."], "structure_relaxed_by_PET_MAD": {"cell_angstrom": [[-7.653, 2.651, 0.0], [1.531, -7.953, 0.0], [0.0, 0.0, 32.601]], "elements": ["Ti", "Ti", "Ti", "Ti", "Ti", "Ti", "Ti", "C", "C", "C", "C", "C", "C", "C", "Ti", "Ti", "Ti", "Ti", "Ti", "Ti", "Ti", "Ga", "Ga", "Ga", "Ga", "Ga", "Ga", "Ga", "Ti", "Ti", "Ti", "Ti", "Ti", "Ti", "Ti", "C", "C", "C", "C", "C", "C", "C", "Ti", "Ti", "Ti", "Ti", "Ti", "Ti", "Ti", "Ga", "Ga", "Ga", "Ga", "Ga", "Ga", "Ga", "Cd", "Cd", "Cd", "Cd", "Cd", "Cd", "Cd", "Cd", "Cd", "Cd", "Cd", "Cd", "Cd", "Cd", "Cd", "Cd", "Cd", "Cd", "Cd", "Cd", "Cd", "Cd", "Cd", "Cd", "Cd", "Cd", "Cd", "Cd"], "positions_angstrom": [[-1.531, -4.419, 5.5], [-3.062, -1.768, 5.5], [-4.592, 0.883, 5.5], [-6.123, -1.768, 5.5], [-0.001, -1.768, 5.5], [-0.001, -7.07, 5.5], [-4.592, -4.419, 5.5], [-3.062, -5.303, 6.615], [-4.593, -2.652, 6.615], [-6.124, -0.0, 6.615], [-0.001, -5.303, 6.615], [-1.532, -2.652, 6.615], [-3.062, -0.0, 6.615], [-0.001, -0.0, 6.615], [-3.062, -3.535, 7.781], [-4.593, -0.884, 7.781], [-6.124, 1.767, 7.781], [-0.001, -3.535, 7.781], [-1.532, -0.884, 7.781], [-1.532, -6.186, 7.781], [-6.124, -3.535, 7.781], [-1.531, -4.418, 9.956], [-3.061, -1.767, 9.956], [-4.592, 0.884, 9.956], [-6.122, -1.767, 9.956], [0.0, -1.767, 9.956], [0.0, -7.07, 9.956], [-4.592, -4.418, 9.956], [-3.057, -3.532, 12.138], [-4.586, -0.883, 12.136], [-6.126, 1.768, 12.138], [-0.002, -3.532, 12.137], [-1.529, -0.884, 12.152], [-1.527, -6.19, 12.138], [-6.122, -3.539, 12.136], [-3.06, -5.304, 13.277], [-4.588, -2.654, 13.276], [-6.122, 0.001, 13.277], [-0.001, -5.306, 13.277], [-1.53, -2.65, 13.296], [-3.057, -0.003, 13.294], [-7.654, 2.647, 13.294], [-1.529, -4.42, 14.428], [-3.071, -1.77, 14.452], [-4.592, 0.882, 14.426], [-6.121, -1.768, 14.411], [0.008, -1.776, 14.454], [0.005, -7.06, 14.451], [-4.592, -4.417, 14.426], [-3.068, -3.566, 16.603], [-4.724, -0.842, 16.574], [-6.086, 1.797, 16.6], [0.037, -3.673, 16.575], [-1.534, -0.884, 16.633], [-1.559, -6.171, 16.601], [-6.028, -3.44, 16.573], [-5.928, -6.523, 18.996], [-6.346, -9.487, 19.209], [-8.27, -4.566, 19.009], [-8.786, -7.569, 19.021], [-9.194, -10.638, 18.973], [-11.15, -5.731, 19.218], [-3.957, -11.404, 19.213], [-6.573, -4.864, 21.678], [-7.029, -7.851, 21.683], [-7.458, -10.909, 21.646], [-9.39, -5.959, 21.686], [-9.834, -9.008, 21.653], [-11.826, -4.064, 21.649], [-4.605, -9.761, 21.765], [-5.917, -6.484, 24.316], [-6.354, -9.514, 24.316], [-8.322, -4.59, 24.316], [-8.759, -7.62, 24.316], [-9.197, -10.65, 24.316], [-11.164, -5.726, 24.316], [-3.949, -11.407, 24.316], [-6.573, -4.843, 27.101], [-7.01, -7.872, 27.101], [-7.447, -10.902, 27.101], [-9.415, -5.979, 27.101], [-9.853, -9.009, 27.101], [-11.82, -4.085, 27.101], [-4.605, -9.766, 27.101]]}, "structure_relaxed_by_DFT": {"cell_angstrom": [[-7.653, 2.651, 0.0], [1.531, -7.953, 0.0], [0.0, 0.0, 32.601]], "elements": ["Ti", "Ti", "Ti", "Ti", "Ti", "Ti", "Ti", "C", "C", "C", "C", "C", "C", "C", "Ti", "Ti", "Ti", "Ti", "Ti", "Ti", "Ti", "Ga", "Ga", "Ga", "Ga", "Ga", "Ga", "Ga", "Ti", "Ti", "Ti", "Ti", "Ti", "Ti", "Ti", "C", "C", "C", "C", "C", "C", "C", "Ti", "Ti", "Ti", "Ti", "Ti", "Ti", "Ti", "Ga", "Ga", "Ga", "Ga", "Ga", "Ga", "Ga", "Cd", "Cd", "Cd", "Cd", "Cd", "Cd", "Cd", "Cd", "Cd", "Cd", "Cd", "Cd", "Cd", "Cd", "Cd", "Cd", "Cd", "Cd", "Cd", "Cd", "Cd", "Cd", "Cd", "Cd", "Cd", "Cd", "Cd", "Cd"], "positions_angstrom": [[-1.531, -4.419, 5.5], [-3.062, -1.768, 5.5], [-4.592, 0.883, 5.5], [-6.123, -1.768, 5.5], [-0.001, -1.768, 5.5], [-0.001, -7.07, 5.5], [-4.592, -4.419, 5.5], [-3.062, -5.303, 6.615], [-4.593, -2.652, 6.615], [-6.124, -0.0, 6.615], [-0.001, -5.303, 6.615], [-1.532, -2.652, 6.615], [-3.062, -0.0, 6.615], [-0.001, -0.0, 6.615], [-3.062, -3.535, 7.781], [-4.593, -0.884, 7.781], [-6.124, 1.767, 7.781], [-0.001, -3.535, 7.781], [-1.532, -0.884, 7.781], [-1.532, -6.186, 7.781], [-6.124, -3.535, 7.781], [-1.531, -4.418, 9.956], [-3.061, -1.767, 9.956], [-4.592, 0.884, 9.956], [-6.122, -1.767, 9.956], [0.0, -1.767, 9.956], [0.0, -7.07, 9.956], [-4.592, -4.418, 9.956], [-3.059, -3.535, 12.153], [-4.589, -0.887, 12.153], [-6.127, 1.766, 12.154], [-0.002, -3.534, 12.154], [-1.531, -0.886, 12.164], [-1.53, -6.192, 12.154], [-6.126, -3.54, 12.155], [-3.061, -5.304, 13.291], [-4.59, -2.654, 13.292], [-6.124, 0.001, 13.293], [-0.002, -5.306, 13.294], [-1.529, -2.649, 13.304], [-3.06, -0.005, 13.304], [-7.658, 2.649, 13.306], [-1.527, -4.418, 14.431], [-3.067, -1.778, 14.452], [-4.594, 0.877, 14.43], [-6.123, -1.769, 14.427], [0.006, -1.767, 14.456], [-0.007, -7.067, 14.457], [-4.596, -4.418, 14.43], [-3.069, -3.626, 16.589], [-4.638, -0.89, 16.577], [-6.048, 1.802, 16.585], [0.033, -3.576, 16.581], [-1.562, -0.91, 16.61], [-1.606, -6.134, 16.59], [-6.099, -3.491, 16.579], [-5.939, -6.554, 18.937], [-6.349, -9.511, 19.17], [-8.238, -4.564, 18.948], [-8.81, -7.547, 18.965], [-9.202, -10.643, 18.997], [-11.172, -5.727, 19.177], [-3.945, -11.396, 19.179], [-6.57, -4.853, 21.596], [-7.007, -7.85, 21.595], [-7.448, -10.912, 21.586], [-9.388, -5.972, 21.597], [-9.828, -8.999, 21.592], [-11.823, -4.066, 21.584], [-4.601, -9.76, 21.679], [-5.916, -6.479, 24.187], [-6.353, -9.508, 24.187], [-8.321, -4.585, 24.187], [-8.758, -7.615, 24.187], [-9.196, -10.644, 24.187], [-11.163, -5.721, 24.187], [-3.948, -11.402, 24.187], [-6.572, -4.838, 26.973], [-7.009, -7.867, 26.973], [-7.446, -10.897, 26.973], [-9.414, -5.974, 26.973], [-9.852, -9.003, 26.973], [-11.819, -4.08, 26.973], [-4.604, -9.761, 26.973]]}, "work_of_adhesion_is_capped": "The calculated work to part is larger than the metal's own work of cohesion, so the work of adhesion is the latter. The work to part is the interface's, and a margin of under about 0.1 J/m² doesn't settle which would break first.", "run_times": ["search of a film's placings with PET-MAD (84 atoms): 29 s on 16 vCPUs (AMD EPYC).", "r²SCAN+rVV10 relaxation of a slab, 5 runs (28 to 84 atoms): 46 to 205 s each on 16 vCPUs (AMD EPYC, Intel Xeon)."]}